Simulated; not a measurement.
{"material": "amorphous Ge₃₅Se₃₄Te₃₁", "family": "infrared chalcogenide glasses", "design": {"base": "Ge", "second": "Te", "second_percent": 31, "third": "Se", "third_percent": 34, "fourth": null, "fourth_percent": 0}, "nominal_atomic_percent": {"Ge": 35.0, "Se": 34.0, "Te": 31.0}, "method": "One cell of this glass, which learned potentials quenched from the melt and DFT then relaxed. One cell's values scatter about the glass's. The melts were cooled under a load, which was chosen to bring six trial glasses near their measured densities. So fast a quench leaves more disorder than a real glass has, and the composition may really crystallise or unmix. VASP then calculated the cells in r²SCAN+rVV10 at one k-point, without spin. A cell counts as relaxed if no force is over 0.15 eV/Å. A learned potential proposes how the ions follow a strain or a field, and directions in which it slides are pinned. That can leave one cell's modulus a fifth too high. The moduli are Voigt's averages, an upper bound. Neighbours are counted within 0.4 Å of the sum of their covalent radii but not across four-membered rings, and their means are over the atoms. The mean bond length averages each kind of bond's median. The formation energy is from the elements' crystals and molecules, whose runs had their own cutoff and k-meshes, with no correction. The electrons' responses are plain r²SCAN's. The spectrum is of independent electrons on a finer mesh, with the empty bands raised by HSE06's shift. Tauc's line is fitted where α is 100,000 to 400,000 per cm. The index is at 1550 nm, from that spectrum alone. The index leaves out the defects' absorption, below the Tauc gap or under 0.25 eV in r²SCAN. A nearly gapless cell's index can be a fifth from the others'.", "check_against_measurements": {"summary": "Against measurements on chalcogenide films and glasses, this method's mean error, and its root-mean-square error in a change, were: density 3% low and 4% (32 cases, and 1 with no value); Young's modulus 14% low and 20% (32 cases); index 7% high and 11% (18 cases); dielectric constant κ 4% high and 24% (8 cases, and 2 with no value); Tauc gap 22% low and 29% (27 cases). Over amorphous materials of all sorts, they were 1% high and 2% for 50 bond lengths, and 1% high and 13% for 53 coordination numbers. Between like materials the Tauc gap did no better than predicting no change. There were too few cases to judge dielectric constant κ. No formation energy or thermal conductivity was compared.", "properties": {"density": {"bar": "met", "least_change_taken_as_resolved": "10%"}, "Young's modulus": {"bar": "missed, with an error in a change of 20%, against a bar of 13% and 44% for predicting no change", "least_change_taken_as_resolved": "22%"}, "refractive index": {"bar": "missed, with an error in a change of 11%, against a bar of 3.5% and 22% for predicting no change", "least_change_taken_as_resolved": "13%"}, "mean bond length": {"bar": "missed, with an error in a change of 2.7% among films, against a bar of 2% and 22% for predicting no change", "least_change_taken_as_resolved": "4%"}, "mean coordination number": {"bar": "missed, with an error in a change of 13% (15% among films), against a bar of 10% and 69% for predicting no change", "least_change_taken_as_resolved": "17%"}}, "failed": {"Tauc gap, between like materials": "an error in a change of 29%, against a bar of 9% and 24% for predicting no change"}}, "atoms_in_the_cell": {"Ge": 35, "Se": 34, "Te": 31}, "density_g_per_cm3": 4.905, "youngs_modulus_gpa": 22.108, "mean_coordination": 2.74, "mean_bond_length_angstrom": 2.529, "formation_energy_ev_per_atom": -0.067, "static_dielectric_constant": 20.181, "refractive_index": 3.637, "tauc_gap_ev": 0.49, "bulk_modulus_gpa": 15.09, "shear_modulus_gpa": 8.802, "electronic_dielectric_constant": 11.235, "hse06_gap_between_levels_at_gamma_ev": 0.825, "failures": [], "structure_from_the_learned_potential": {"cubic_cell_side_angstrom": 14.515, "positions_angstrom": {"Ge": [[3.363, 1.73, 13.698], [8.314, 6.811, 2.101], [9.22, 7.983, 7.127], [6.847, 12.127, 6.279], [4.964, 13.664, 11.915], [9.648, 11.591, 8.008], [12.779, 11.602, 1.089], [0.525, 7.855, 2.224], [12.934, 3.257, 9.473], [1.168, 4.86, 7.699], [3.215, 10.163, 1.805], [12.434, 1.614, 3.456], [1.065, 11.653, 6.63], [5.151, 3.815, 1.719], [7.855, 8.174, 13.147], [0.413, 9.414, 9.348], [5.868, 7.396, 1.794], [3.544, 12.872, 5.069], [4.3, 2.185, 10.105], [7.142, 6.958, 9.529], [8.78, 5.342, 5.514], [7.475, 3.36, 8.437], [2.983, 10.077, 13.732], [8.656, 3.514, 11.998], [10.552, 13.652, 4.26], [11.702, 14.002, 10.171], [9.271, 10.589, 2.114], [2.048, 3.01, 10.701], [6.562, 13.197, 2.179], [13.419, 5.112, 3.439], [9.424, 11.595, 14.285], [3.704, 10.753, 9.428], [2.564, 4.557, 4.903], [9.084, 1.458, 10.571], [0.079, 9.073, 13.019]], "Se": [[1.136, 10.273, 2.91], [8.438, 3.116, 6.28], [11.28, 11.528, 3.205], [7.47, 11.43, 3.465], [2.161, 6.474, 6.283], [11.412, 12.936, 14.157], [9.601, 10.102, 6.142], [13.304, 4.936, 7.792], [1.777, 5.25, 9.979], [0.704, 11.813, 9.048], [12.596, 14.431, 5.167], [7.268, 1.078, 9.058], [8.787, 4.764, 3.221], [4.209, 8.411, 3.181], [3.258, 10.764, 6.164], [4.907, 5.757, 0.344], [1.473, 3.035, 12.984], [13.36, 7.382, 4.037], [12.05, 4.631, 1.518], [1.912, 2.893, 6.578], [2.58, 8.553, 9.487], [0.961, 11.255, 13.129], [13.372, 8.744, 11.019], [10.753, 6.388, 6.277], [3.385, 2.206, 1.498], [3.05, 13.926, 13.481], [13.677, 8.479, 7.528], [7.223, 7.021, 6.141], [9.005, 4.649, 9.766], [6.28, 7.118, 11.789], [9.356, 8.185, 9.463], [9.62, 13.74, 11.292], [9.739, 8.463, 3.084], [12.644, 3.461, 4.957]], "Te": [[13.623, 5.873, 14.489], [9.948, 1.177, 2.797], [6.513, 0.982, 3.41], [0.176, 13.247, 1.868], [2.184, 7.597, 13.426], [9.224, 6.267, 14.267], [7.196, 2.443, 0.921], [12.76, 4.638, 11.704], [5.132, 4.395, 4.306], [5.377, 14.4, 6.053], [6.48, 9.479, 0.409], [3.719, 14.24, 9.466], [0.361, 1.345, 9.378], [12.111, 11.823, 8.837], [9.071, 13.737, 6.476], [7.194, 11.822, 9.116], [1.307, 4.521, 2.641], [12.859, 8.722, 0.474], [13.536, 10.326, 5.758], [7.49, 13.399, 14.265], [13.779, 0.106, 11.644], [11.046, 1.569, 8.602], [1.288, 13.994, 5.586], [3.916, 12.726, 2.372], [4.812, 10.858, 12.004], [11.138, 2.855, 12.933], [13.965, 1.31, 1.351], [9.395, 10.054, 12.165], [5.928, 9.462, 8.43], [5.051, 4.207, 8.58], [5.53, 2.444, 12.418]]}}, "structure_relaxed_by_dft": {"cubic_cell_side_angstrom": 14.595, "positions_angstrom": {"Ge": [[3.353, 1.645, 13.789], [8.315, 6.807, 2.151], [9.296, 8.019, 7.077], [7.042, 12.252, 6.403], [5.067, 13.797, 11.887], [9.686, 11.57, 8.067], [13.017, 11.656, 0.805], [0.473, 7.955, 2.172], [12.88, 3.397, 9.555], [1.138, 4.97, 7.873], [3.275, 10.179, 1.783], [12.452, 1.541, 3.634], [1.105, 11.805, 6.631], [5.025, 3.744, 1.757], [7.853, 8.163, 13.199], [0.461, 9.574, 9.29], [5.885, 7.373, 1.795], [3.663, 12.908, 5.06], [4.224, 2.305, 10.208], [7.184, 6.975, 9.501], [8.768, 5.351, 5.508], [7.387, 3.519, 8.566], [3.118, 10.138, 13.762], [8.625, 3.632, 12.082], [10.666, 13.409, 4.568], [11.604, 14.073, 10.209], [9.64, 10.622, 2.089], [1.966, 3.067, 10.798], [6.793, 13.203, 2.21], [13.428, 5.193, 3.476], [9.531, 11.558, 14.35], [3.794, 10.779, 9.354], [2.466, 4.594, 5.015], [9.049, 1.566, 10.638], [0.189, 9.112, 12.985]], "Se": [[1.178, 10.362, 2.84], [8.255, 3.194, 6.37], [11.759, 11.396, 2.896], [7.932, 11.595, 3.52], [2.129, 6.538, 6.39], [11.487, 12.894, 14.009], [9.831, 10.141, 6.147], [13.371, 5.116, 7.912], [1.66, 5.338, 10.199], [0.839, 11.948, 9.059], [12.797, 14.539, 5.369], [7.134, 1.253, 9.188], [8.866, 4.748, 3.222], [4.225, 8.405, 3.168], [3.273, 10.822, 6.182], [4.943, 5.687, 0.358], [1.397, 2.865, 13.079], [13.422, 7.484, 4.017], [12.089, 4.751, 1.534], [1.873, 2.983, 6.785], [2.608, 8.632, 9.411], [1.118, 11.282, 13.013], [13.572, 8.761, 10.975], [10.773, 6.33, 6.302], [3.262, 2.129, 1.508], [3.205, 13.906, 13.514], [13.731, 8.707, 7.488], [7.283, 7.131, 6.051], [9.091, 4.674, 9.847], [6.302, 7.155, 11.765], [9.369, 8.233, 9.419], [9.488, 13.865, 11.275], [9.889, 8.408, 2.965], [12.668, 3.54, 4.999]], "Te": [[13.831, 5.813, 0.022], [9.946, 1.079, 3.255], [6.514, 0.908, 3.434], [0.241, 13.45, 1.603], [2.288, 7.647, 13.438], [9.191, 6.238, 14.352], [7.122, 2.406, 1.009], [12.798, 4.706, 11.849], [5.017, 4.341, 4.335], [5.474, 14.414, 6.154], [6.452, 9.451, 0.365], [3.615, 14.458, 9.569], [0.225, 1.455, 9.412], [11.923, 11.66, 9.328], [9.145, 13.868, 6.955], [7.211, 11.658, 9.178], [1.256, 4.571, 2.736], [13.027, 8.926, 0.347], [13.59, 10.61, 5.778], [7.658, 13.434, 14.37], [13.754, 0.073, 11.6], [11.018, 1.616, 8.662], [1.343, 14.029, 5.32], [4.13, 12.682, 2.396], [4.948, 10.976, 12.022], [11.097, 2.95, 13.037], [13.767, 1.337, 1.332], [9.473, 9.99, 12.268], [5.952, 9.327, 8.341], [5.007, 4.479, 8.831], [5.471, 2.491, 12.54]]}}, "run_times": ["melt and quench on a learned NEP in LAMMPS, and an anneal on PET-MAD-S 1.6, 6 runs (100 atoms): 658 to 1,570 s each on 4 vCPUs (AMD EPYC, Intel Xeon).", "r²SCAN+rVV10 relaxation in VASP, 6 runs (100 atoms): 529 to 1,332 s each on 16 vCPUs (AMD EPYC, Intel Xeon).", "r²SCAN response to a field in VASP, 4 runs (100 atoms): 1,402 to 3,432 s each on 16 vCPUs (AMD EPYC, Intel Xeon).", "r²SCAN+rVV10 force constants in VASP, 4 runs (100 atoms): 540 to 691 s each on 16 vCPUs (AMD EPYC).", "r²SCAN+rVV10 elastic constants in VASP, 6 runs (100 atoms): 856 to 1,307 s each on 16 vCPUs (AMD EPYC, Intel Xeon).", "HSE06 levels in VASP, 4 runs (100 atoms): 155 to 349 s each on 16 vCPUs (AMD EPYC, Intel Xeon).", "r²SCAN optical spectrum in VASP, 4 runs (100 atoms): 542 to 1,219 s each on 16 vCPUs (AMD EPYC, Intel Xeon)."]}